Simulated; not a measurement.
{"series": "SiCl2OCH(CH2N(CH3)2)(CH3)*, on the clean faces of conductors", "what_changes": "the face", "about": "These values are gathered from the members' own records, and the series may have further members that aren't given here. A pair of members is compared in the methods that have both. The methods disagree on it if two put it in opposite orders, each by more than any stated margin, and it's otherwise too close to tell if one is within that margin. Signs are counted likewise. A percentage is null where the mean size is within the margin. Agreement between methods doesn't show that they're right.", "quantities": [{"quantity": "the energy of 5 CH4(g) + NH3(g) + H2O(g) + SiH4(g) + 2 HCl(g) → SiCl2OCH(CH2N(CH3)2)(CH3)* + 9.5 H2(g), in eV", "methods_and_checks": ["Plane-wave PAW DFT. rev-vdW-DF2 made the structures and vibrations, from starts that learned potentials proposed, and r²SCAN+rVV10, optB88-vdW and RPBE are single points on those structures. optB88-vdW is close kin to rev-vdW-DF2, so their agreement shows little, and RPBE has no dispersion, so it binds large fragments too weakly. A star marks what is adsorbed. Each fragment is alone in its cell on a clean face, where a film that grows is crowded and rough. Energies are electronic, with no zero-point energy unless they say so. Against 9 binding energies of H, O and small molecules on Ru, Rh and Ir, derived from measurements, the mean absolute error was 0.33 eV (29% of the mean size) in rev-vdW-DF2, 0.49 (43%) in r²SCAN+rVV10, 0.33 (29%) in optB88-vdW and 0.29 (25%) in RPBE. In rev-vdW-DF2, all of them were too strong. RPBE's error is mostly that of NH₃ and two alkanes, which it binds too weakly or not at all. In rev-vdW-DF2, 7 differences between them of over 0.2 eV (0.61 on average) were 25% off, and 100% had the right sign. So rev-vdW-DF2 missed our pass mark (0.2 eV and 25%, with differences under 50% off and 85% right in sign). Trends between faces are barely tested. No measured case had a halogen, a precursor or a large ligand, or was on Mo or a compound."], "members": [{"member": "NiSi(010)", "note": "It moves distant atoms of the slab by up to 0.41 Å, so its energy may include a change of the face itself. ", "rev-vdW-DF2": -0.27, "r²SCAN+rVV10": -0.15, "optB88-vdW": -0.38}, {"member": "NiSi(111)", "rev-vdW-DF2": 0.07, "r²SCAN+rVV10": 0.3, "optB88-vdW": -0.13}, {"member": "NiSi₂(111)", "rev-vdW-DF2": 0.42, "r²SCAN+rVV10": 0.7, "optB88-vdW": 0.15}, {"member": "δ-Ni₂Si(100)", "rev-vdW-DF2": -0.69, "r²SCAN+rVV10": -0.58, "optB88-vdW": -0.87}]}]}